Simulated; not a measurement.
{"formula": "LaV3O9", "space_group": "P2_1/m", "property": "Seebeck coefficient against doping and temperature", "of": {"carriers": "holes"}, "method": {"name": "Boltzmann equation at a constant relaxation time, on HSE06's bands with spin–orbit coupling, as our own script fitted them to its levels and r²SCAN's", "program": "The DFT code and BoltzTraP2 26.3.1"}, "notes": ["BoltzTraP2 interpolated the bands from 215 k-points that symmetry leaves distinct, and misses further points near the edges by about 1 meV.", "Each mass is that of one parabolic band with as many holes and the same conductivity or Seebeck coefficient.", "The values without an axis are for grains of all orientations side by side. In so low a symmetry the axes are the conductivity's principal ones, which are found anew at each doping and temperature.", "While one sign of carrier conducts, the coefficient depends on how the relaxation time changes with energy, and not on its length. The second set of values has scattering in proportion to the density of states, which in doped crystals missed measurements by more, nearly always falling short, and sometimes had the wrong sign.", "Doping only moves the Fermi level in the static crystal's bands, which is crude at 10²¹ per cm³. Phonon drag and polarons are left out, and whether the crystal can be so doped or so heated isn't calculated.", "The remaining notes are on the crystal's structure and ground state.", "In our tests on thirteen oxides of pentavalent V, the gap in r²SCAN was from 13% narrower than the measured one to 30% wider, and more often wider."], "caution": "Some of these results are doubtful; see the notes after them.", "values": {"net_doping_per_cm3": [1e+18, 1e+19, 1e+20, 1e+21], "seebeck_coefficient_microvolt_per_K": {"300 K": [756, 558, 360, 164], "600 K": [797, 598, 400, 198], "900 K": [820, 622, 423, 223]}, "seebeck_coefficient_with_scattering_by_density_of_states_microvolt_per_K": {"300 K": [732, 534, 337, 153], "600 K": [796, 597, 399, 201], "900 K": [826, 628, 429, 230]}, "seebeck_coefficient_by_axis_microvolt_per_K": {"best conducting": {"300 K": [742, 544, 346, 152], "600 K": [788, 590, 391, 191], "900 K": [814, 615, 417, 217]}, "second": {"300 K": [757, 558, 360, 161], "600 K": [796, 597, 398, 197], "900 K": [824, 625, 427, 227]}, "third": {"300 K": [823, 625, 426, 220], "600 K": [828, 629, 430, 223], "900 K": [830, 632, 432, 227]}}, "conductivity_over_relaxation_time_1e18_per_ohm_m_s": {"300 K": [0.0046, 0.046, 0.46, 4.2], "600 K": [0.0034, 0.034, 0.34, 3.2], "900 K": [0.0027, 0.027, 0.27, 2.5]}, "conductivity_over_relaxation_time_by_axis_1e18_per_ohm_m_s": {"best conducting": {"300 K": [0.0067, 0.067, 0.66, 5.8], "600 K": [0.0045, 0.045, 0.45, 4.1], "900 K": [0.0034, 0.034, 0.34, 3.2]}, "second": {"300 K": [0.0059, 0.059, 0.58, 5.4], "600 K": [0.0043, 0.043, 0.42, 3.9], "900 K": [0.0034, 0.034, 0.34, 3.2]}, "third": {"300 K": [0.0013, 0.013, 0.13, 1.5], "600 K": [0.0014, 0.014, 0.14, 1.4], "900 K": [0.0013, 0.013, 0.12, 1.2]}}, "fermi_level_below_the_valence_band_top_eV": {"300 K": [-0.17, -0.11, -0.05, 0.02], "600 K": [-0.39, -0.28, -0.16, -0.03], "900 K": [-0.63, -0.45, -0.27, -0.08]}, "conductivity_mass_in_electron_masses": {"300 K": [6.1, 6.1, 6.1, 6.7], "600 K": [8.3, 8.3, 8.3, 8.9], "900 K": [10, 10, 11, 11]}, "seebeck_mass_in_electron_masses": {"300 K": [7.7, 7.6, 7.6, 6.9], "600 K": [5.2, 5.2, 5.2, 4.7], "900 K": [4.2, 4.2, 4.2, 3.9]}, "highest_power_factor_over_relaxation_time_1e10_W_per_m_K2_s": {"300 K": 11, "600 K": 12, "900 K": 12}, "doping_at_that_power_factor_per_cm3": {"300 K": 8e+20, "600 K": 1e+21, "900 K": 1e+21}, "seebeck_coefficient_at_that_power_factor_microvolt_per_K": {"300 K": 180, "600 K": 198, "900 K": 223}, "gap_of_these_bands_eV": 4.2}, "structure": {"cell": {"a": 4.974, "b": 9.489, "c": 7.44, "beta": 100.25}, "sites": [["La", "2e", 0.0784, 0.25, 0.0009], ["V", "2e", 0.7358, 0.25, 0.3487], ["V", "4f", 0.4441, 0.5725, 0.3011], ["O", "2e", 0.0654, 0.25, 0.3532], ["O", "2e", 0.6141, 0.25, 0.125], ["O", "2e", 0.7165, 0.25, 0.723], ["O", "4f", 0.2227, 0.0089, 0.1442], ["O", "4f", 0.2817, 0.1096, 0.7815], ["O", "4f", 0.3883, 0.5926, 0.5598]], "relaxed_in": "r²SCAN", "starting_structure": "a calculated one from the Materials Project"}, "ground_state": {"method": "r²SCAN", "program": "dft", "energy_above_hull_meV_per_atom": 14, "magnetic_order": "none"}, "notes_on_the_results": {"notes": ["The holes are so heavy that they may hop rather than move in bands, which the calculation assumes.", "The bands are r²SCAN's, corrected by a fit to HSE06's own levels at 37 k-points. Near the edges the fit misses a point that is left out of it by about 7 meV, on average.", "The bands have a gap of 4.20 eV, against a gap of 2.93 eV in r²SCAN with spin–orbit coupling. HSE06 places f bands only roughly, so these results would be unreliable if the narrow f bands of La lay near a band edge, which this calculation doesn't tell.", "Within 0.3 eV of their top, the valence bands have maxima at the zone-boundary point k = (0, 0, 0.5) (one valley), at the zone-boundary point k = (0.5, 0, 0) (one valley, 0.04 eV lower), at the zone-boundary point k = (0, 0, 0.5) (one valley, 0.26 eV lower) and at the zone-boundary point k = (0.5, 0, −0.5) (one valley, 0.27 eV lower). Here k is in the reciprocal axes of the conventional cell. Near the valence band's top the fit misses one of HSE06's own levels by 35 meV, so a valley there may be only the fit's, and the holes' masses and coefficients may be well off. Valleys with a barrier of under 15 meV between them count as one.", "The highest power factor is sought among the dopings of 10¹⁷ to 10²¹ per cm³ that give the coefficient the carriers' own sign, and leave the Fermi level within 0.5 eV of the gap. At 600 and 900 K it is still rising at one of those limits."], "on_the_method": {"known_error": "In our only tests with gaps over 1 eV in r²SCAN, on three oxides and TiCoSb, whose gaps reach 2.2 eV, it fell short of all 14 measured coefficients, typically by a third."}}, "run_times": {"this_property": ["r²SCAN+SOC single point with band energies, 6 runs (26 atoms, 24 k-points): from 21 s (bands at 7 k-points) to 1.8 min (bands at 69 k-points) on 16 vCPUs (AMD EPYC), summing to 6.0 min.", "Gaussian-process model of a hybrid's correction to the bands, 3 runs: 2 to 3 s each on 4 vCPUs (AMD EPYC), summing to 7 s.", "HSE06+SOC single point with band energies, 4 runs (26 atoms, 12 k-points, light settings): from 98 s to 2.2 min (both of those: bands at 9 k-points) on 32 vCPUs (AMD EPYC), summing to 7.7 min.", "BoltzTraP2, band interpolation and Boltzmann transport (26 atoms, 25 bands, 215 irreducible k-points): 5 s on 4 vCPUs (AMD EPYC).", "BoltzTraP2, band interpolation and search for valleys (26 atoms, 25 bands, 215 irreducible k-points): 2 s on 4 vCPUs (AMD EPYC).", "Together these used 5.7 vCPU-hours."]}}